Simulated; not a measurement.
{"formula": "TaV2Sb", "space_group": "Ama2", "property": "Bader charges", "method": {"name": "r²SCAN, with Bader's analysis of the density", "program": "our DFT code", "known_error": "In our tests on over 100 crystals, our DFT code's and VASP's mean charges of an element differed by 0.01 e in the median, and by about 0.3 e at most, in perchlorates, where our DFT code's match a calculation with all the electrons."}, "notes": ["Sites are numbered by element in the order of the structure's list, and are given only where an element's atoms differ by 0.05 e or more.", "A Bader charge is not an oxidation state: in a salt it's usually smaller, and in an alloy it also counts how the atoms share the space.", "Our own script averages the atoms' charges, and gives any maximum of the density on a bond between two like atoms of a non-metal or metalloid to those atoms.", "Electrons between the atoms, as in an electride, count as an atom's unless the density has a maximum there.", "The values leave out spin–orbit coupling."], "caution": "The crystal's structure or ground state is in some doubt; see the notes after the results.", "structure": {"cell": {"a": 5.017, "b": 7.118, "c": 7.189}, "sites": [["Ta", "4b", 0.25, 0.1227, 0], ["V", "4a", 0, 0, 0.3627], ["V", "4b", 0.25, 0.3694, 0.2542], ["Sb", "4b", 0.25, 0.2354, 0.6214]], "relaxed_in": "r²SCAN", "starting_structure": "a calculated one from the Open Quantum Materials Database"}, "values": {"mean_charges_e": {"Ta": 0.19, "V": 0.52, "Sb": -1.22}, "charges_of_unlike_sites_e": {"V1": 0.48, "V2": 0.55}, "mean_basin_volumes_Å3": {"Ta": 17.1, "V": 12.2, "Sb": 22.6}}, "ground_state": {"method": "r²SCAN", "program": "our DFT code", "energy_above_hull_meV_per_atom": 35, "magnetic_order": "antiferromagnetic", "kind_of_order_is_decided_in_this_method": false}, "notes_on_the_results": {"notes": ["The remaining notes are on the crystal's structure and ground state.", "The magnetic order is undecided, since the lowest states are too close to rank with confidence. DFT often gives a metal weak moments that the real one lacks, so this one's may not be real."]}, "run_times": {"this_property": ["Our DFT code, r²SCAN single point with Bader charges (8 atoms, 700 k-points, spin-polarised): 2.5 min on 16 vCPUs (AMD EPYC)."]}}